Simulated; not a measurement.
{"material": "amorphous SiO₂/largely crystalline HfO₂ with an oxide layer of 75% Po and 25% La", "family": "dipole layers between amorphous silica and largely crystalline hafnia", "design": {"dopant": "La", "codopant": "Po", "share": 75}, "added_cations_1e14_per_cm2": {"La": 1.81, "Po": 5.44}, "method": "Learned potentials made this structure. NEP89 quenched the two films, and PET-MAD relaxed them, and then, with every mass set to 25 u, melted the middle of the stack at 5000 K, held it at 3200 K for 4.5 ps, cooled it to 1400 K in 9 ps and then to 100 K, and relaxed it. r²SCAN at 500 eV (PAW, Γ point, dipole correction) then relaxed it for up to 12 steps, towards 0.12 eV/Å. Atoms tagged 0 stayed where the potentials put them, and those tagged 2 moved as one body. The undoped stacks' and crystalline oxides' values were calculated beforehand in the DFT code, with the same PAW files. A threshold shift is the vacuum step of a blank, which is the same stack with a layer of HfO₂, less this stack's.", "check_against_measurements": "This method missed its check: for six elements, differences between mean shifts were 0.32 V off, where 0.25 was allowed and predicting no change gives 0.44. That supports a large change's direction, and not its size. The other quantities are unchecked. No measured shift was compared for Po.", "limits": "There is no silicon channel, gate metal or fixed charge, and the layer was put at the interface by hand. The potentials have no explicit long-range electrostatics. PET-MAD's energies favour large dipoles more than r²SCAN's do, so it probably exaggerates differences between layers. The slab's free faces can set its gap. The melt's height is fixed by an assumed volume for each oxide, which the added thickness mostly repeats.", "note": "This is one small glass. Its step scatters from glass to glass by 0.6 to 1.2 V, depending on the layer, so only the mean of many is a prediction. A state's shares are as the DFT code divides it among the atoms, and another division would give other shares.", "zero_of_the_shifts": "The blank only adds HfO₂ to HfO₂, which should shift nothing, yet its vacuum step lies 0.26 ± 0.05 V from that of the stack with no layer, for an unknown cause. So the zero of these shifts is unsure by about that much, and those from the blank were mostly more negative than the measured ones.", "threshold_shift_of_all_cells_V": {"mean": -0.697, "standard_error": 0.066, "cells": 127, "mean_from_the_stack_with_no_layer": -0.438}, "r2SCAN": {"vacuum_step_hafnia_less_silica_eV": -0.77, "slab_gap_eV": 3.077, "highest_filled_state_shares": {"O": 0.95, "Si": 0.0, "Hf": 0.05, "La": 0.0, "Po": 0.0}, "lowest_empty_state_shares": {"O": 0.46, "Si": 0.02, "Hf": 0.03, "La": 0.02, "Po": 0.48}, "threshold_shift_V": -0.75, "largest_force_left_eV_per_angstrom": 0.531, "dopants": {"La": {"effective_coordination_number": 5.4, "oxygen_bond_angstrom": 2.457, "share_of_its_oxygens_on_Si": 0.36, "share_of_its_oxygens_on_Hf": 0.36}, "Po": {"effective_coordination_number": 3.93, "oxygen_bond_angstrom": 2.113, "share_of_its_oxygens_on_Si": 0.4, "share_of_its_oxygens_on_Hf": 0.35}}, "Si_O_Si_bridges": 43, "oxygens_on_one_Si": 10, "O_O_bonds": 0}, "structure_from_the_learned_potentials": {"cell_angstrom": [10.5, 10.5, 30.0], "elements": "O Si O Si O O O Si O O Si Si O O Si Si O Si O Si O O O O O O Si O O Si Si O Si O O O O O O O O O Si O Si Si Si Si O O O O O O O O Si Si O O O O Si Si O O Si O O O O Si O O Hf O Hf O O O O O O O Hf Hf O Hf O O O O O O O O O O O Hf O Hf O O O Hf Hf O Hf O Hf O O O O Hf O O O O O Hf Hf Hf O Hf O Hf O O O O O Hf Hf O Hf Hf Hf O Hf O Hf O O O O O O O O La O Po Po La O Po O O Po O O Po O O Po", "tags": "10011010111001110001011000111001110010000001100101111000100010110011111012112111111111122212211122222221211122212221212122211111222121122221112211111111111111111111111", "positions_angstrom": [[6.642, 8.618, 15.125], [8.084, 5.656, 6.73], [2.458, 1.23, 7.927], [7.576, 1.945, 13.184], [4.19, 6.18, 10.053], [4.621, 7.228, 5.635], [2.348, 3.118, 9.974], [8.967, 0.831, 7.315], [3.761, 6.174, 12.706], [6.062, 8.112, 10.524], [1.985, 2.083, 11.166], [7.81, 8.662, 6.932], [7.625, 8.585, 8.565], [8.418, 6.67, 10.659], [10.356, 5.832, 14.482], [6.657, 9.288, 9.626], [8.011, 5.58, 8.359], [2.859, 3.557, 5.897], [8.404, 7.239, 6.403], [7.151, 7.262, 11.382], [5.014, 1.647, 7.373], [7.801, 8.394, 12.385], [8.68, 2.962, 12.538], [6.356, 9.006, 6.3], [0.539, 3.223, 8.095], [4.599, 8.04, 8.099], [5.007, 2.43, 11.334], [9.57, 4.381, 10.486], [6.198, 6.054, 11.863], [5.016, 5.669, 6.049], [3.93, 6.607, 8.525], [7.444, 10.308, 10.614], [1.249, 7.373, 9.42], [1.639, 7.224, 10.958], [9.648, 1.973, 6.366], [4.716, 5.544, 7.627], [1.298, 0.762, 10.516], [10.43, 6.488, 9.083], [6.643, 5.344, 5.965], [5.637, 10.237, 8.888], [2.336, 6.854, 8.283], [2.965, 3.714, 7.509], [6.07, 1.26, 8.52], [6.133, 1.992, 12.43], [4.636, 5.602, 11.479], [10.417, 3.417, 6.576], [4.815, 8.59, 6.569], [8.384, 9.841, 11.85], [9.85, 0.458, 8.609], [9.853, 9.744, 11.146], [8.25, 0.442, 13.03], [0.814, 2.861, 12.025], [1.596, 9.658, 14.593], [3.967, 4.629, 5.302], [7.546, 1.38, 7.873], [0.984, 8.976, 9.174], [6.898, 8.372, 16.704], [3.644, 0.997, 6.784], [3.87, 9.921, 6.354], [9.304, 4.615, 6.345], [4.735, 4.005, 11.435], [1.226, 3.705, 5.594], [9.125, 5.702, 9.594], [9.954, 3.83, 11.991], [8.76, 9.914, 6.527], [3.258, 1.998, 5.538], [0.219, 10.246, 9.817], [8.114, 9.266, 17.263], [5.665, 2.117, 9.862], [10.226, 5.068, 13.011], [1.435, 8.515, 17.108], [2.073, 2.758, 8.461], [3.258, 4.822, 18.746], [3.237, 9.028, 22.876], [8.547, 3.591, 19.353], [8.499, 10.36, 20.828], [1.485, 7.914, 23.161], [4.892, 7.6, 21.035], [10.242, 10.026, 19.027], [9.451, 5.056, 15.599], [10.202, 7.561, 19.083], [8.472, 5.081, 20.816], [5.027, 2.41, 20.964], [6.656, 10.08, 19.153], [3.228, 0.978, 20.54], [3.243, 6.199, 20.517], [7.155, 5.784, 14.249], [10.235, 0.001, 24.264], [8.484, 4.098, 24.69], [4.983, 4.098, 24.698], [1.536, 10.328, 20.739], [8.487, 1.292, 24.639], [1.487, 9.352, 24.688], [4.972, 5.074, 20.631], [6.808, 4.754, 18.909], [1.519, 7.623, 20.982], [10.234, 9.028, 22.875], [8.484, 9.35, 24.69], [4.984, 6.541, 24.64], [3.236, 5.248, 24.266], [10.232, 1.251, 22.679], [3.237, 10.497, 24.267], [1.482, 6.542, 24.633], [8.451, 2.383, 21.006], [1.481, 1.294, 24.637], [10.272, 0.928, 20.564], [10.219, 6.204, 20.542], [7.405, 2.298, 14.771], [6.735, 10.499, 24.266], [3.237, 3.778, 22.875], [8.483, 2.663, 23.164], [10.201, 4.78, 19.033], [6.731, 3.779, 22.877], [3.237, 1.251, 22.684], [4.985, 9.349, 24.693], [1.464, 3.567, 19.286], [6.73, 6.502, 22.684], [3.281, 10.005, 18.883], [6.732, 9.03, 22.874], [1.54, 5.079, 20.697], [10.234, 6.5, 22.68], [8.484, 7.914, 23.164], [6.733, 5.247, 24.268], [1.423, 8.83, 19.293], [3.248, 2.332, 19.058], [8.488, 8.917, 19.367], [8.51, 7.614, 21.041], [5.01, 8.881, 19.444], [1.488, 4.1, 24.69], [3.236, 6.501, 22.683], [4.988, 1.292, 24.642], [5.319, 8.713, 17.282], [8.486, 6.539, 24.634], [5.005, 3.556, 19.203], [6.757, 6.164, 20.546], [10.236, 3.776, 22.875], [4.985, 7.911, 23.165], [1.486, 2.662, 23.163], [10.236, 5.248, 24.263], [3.19, 7.452, 18.915], [6.716, 0.96, 20.612], [0.211, 0.852, 16.425], [4.984, 2.661, 23.167], [6.733, 1.253, 22.682], [6.728, 2.208, 19.003], [6.721, 7.62, 19.212], [5.07, 5.918, 15.818], [3.663, 8.058, 15.041], [1.516, 2.363, 21.026], [8.576, 2.965, 17.21], [7.5, 6.867, 16.909], [2.782, 6.035, 16.785], [3.516, 1.751, 11.706], [10.304, 2.871, 16.062], [7.137, 5.055, 16.136], [1.878, 7.634, 13.122], [5.416, 3.163, 16.995], [3.594, 9.748, 16.281], [4.922, 0.654, 15.637], [10.187, 7.434, 14.25], [0.024, 9.365, 15.836], [1.316, 3.67, 17.137], [4.914, 10.354, 20.886], [5.518, 7.135, 14.171], [1.45, 5.762, 14.89], [10.293, 2.296, 19.129], [6.604, 1.576, 16.685]]}, "structure_after_r2SCAN": {"cell_angstrom": [10.5, 10.5, 30.0], "elements": "O Si O Si O O O Si O O Si Si O O Si Si O Si O Si O O O O O O Si O O Si Si O Si O O O O O O O O O Si O Si Si Si Si O O O O O O O O Si Si O O O O Si Si O O Si O O O O Si O O Hf O Hf O O O O O O O Hf Hf O Hf O O O O O O O O O O O Hf O Hf O O O Hf Hf O Hf O Hf O O O O Hf O O O O O Hf Hf Hf O Hf O Hf O O O O O Hf Hf O Hf Hf Hf O Hf O Hf O O O O O O O O La O Po Po La O Po O O Po O O Po O O Po", "tags": "10011010111001110001011000111001110010000001100101111000100010110011111012112111111111122212211122222221211122212221212122211111222121122221112211111111111111111111111", "positions_angstrom": [[6.7, 8.0, 15.174], [8.084, 5.656, 6.73], [2.458, 1.23, 7.927], [7.609, 1.877, 13.192], [4.23, 6.159, 10.04], [4.621, 7.228, 5.635], [2.374, 3.119, 9.97], [8.967, 0.831, 7.315], [3.727, 5.961, 12.663], [6.076, 8.11, 10.533], [2.009, 2.067, 11.147], [7.81, 8.662, 6.932], [7.625, 8.585, 8.565], [8.394, 6.609, 10.677], [10.372, 5.395, 14.612], [6.658, 9.287, 9.626], [8.011, 5.58, 8.359], [2.859, 3.557, 5.897], [8.404, 7.239, 6.403], [7.157, 7.266, 11.403], [5.014, 1.647, 7.373], [7.863, 8.372, 12.383], [8.688, 2.882, 12.484], [6.356, 9.006, 6.3], [0.539, 3.223, 8.095], [4.599, 8.04, 8.099], [5.051, 2.375, 11.345], [9.583, 4.349, 10.46], [6.176, 6.094, 11.927], [5.016, 5.669, 6.049], [3.93, 6.607, 8.525], [7.448, 10.295, 10.621], [1.25, 7.376, 9.428], [1.638, 7.202, 10.963], [9.648, 1.973, 6.366], [4.716, 5.544, 7.627], [1.324, 0.77, 10.464], [10.43, 6.488, 9.083], [6.643, 5.344, 5.965], [5.637, 10.237, 8.888], [2.336, 6.854, 8.283], [2.965, 3.714, 7.509], [6.07, 1.26, 8.52], [6.146, 1.922, 12.462], [4.671, 5.538, 11.44], [10.417, 3.417, 6.576], [4.815, 8.59, 6.569], [8.412, 9.82, 11.832], [9.85, 0.458, 8.609], [9.87, 9.758, 11.122], [8.286, 0.385, 13.032], [0.829, 2.824, 12.001], [1.471, 9.126, 14.565], [3.967, 4.629, 5.302], [7.546, 1.38, 7.873], [0.984, 8.976, 9.174], [7.021, 7.706, 16.735], [3.644, 0.997, 6.784], [3.87, 9.921, 6.354], [9.304, 4.615, 6.345], [4.848, 3.959, 11.386], [1.226, 3.705, 5.594], [9.13, 5.688, 9.592], [9.95, 3.761, 11.952], [8.76, 9.914, 6.527], [3.258, 1.998, 5.538], [0.232, 10.25, 9.801], [8.24, 8.576, 17.319], [5.702, 2.084, 9.876], [10.223, 4.981, 12.993], [1.641, 7.941, 17.179], [2.073, 2.758, 8.461], [3.473, 4.107, 18.83], [3.445, 8.221, 22.941], [8.782, 2.872, 19.424], [8.714, 9.582, 20.888], [1.692, 7.107, 23.226], [5.095, 6.81, 21.1], [10.422, 9.289, 19.051], [9.465, 4.464, 15.571], [10.417, 6.809, 19.122], [8.71, 4.309, 20.914], [5.254, 1.63, 21.001], [6.857, 9.301, 19.258], [3.444, 0.255, 20.61], [3.442, 5.436, 20.594], [7.108, 5.138, 14.213], [10.443, -0.806, 24.329], [8.692, 3.292, 24.755], [5.19, 3.291, 24.763], [1.776, 9.561, 20.728], [8.694, 0.486, 24.704], [1.695, 8.546, 24.753], [5.162, 4.306, 20.733], [7.023, 3.979, 19.06], [1.697, 6.843, 21.048], [10.442, 8.222, 22.94], [8.691, 8.544, 24.755], [5.192, 5.734, 24.706], [3.444, 4.441, 24.331], [10.44, 0.444, 22.745], [3.445, 9.691, 24.332], [1.69, 5.735, 24.698], [8.639, 1.593, 21.041], [1.688, 0.487, 24.702], [10.474, 0.168, 20.612], [10.434, 5.452, 20.622], [7.466, 2.13, 14.789], [6.943, 9.692, 24.332], [3.445, 2.972, 22.94], [8.691, 1.856, 23.229], [10.428, 4.057, 19.107], [6.939, 2.972, 22.942], [3.444, 0.445, 22.749], [5.193, 8.542, 24.759], [1.686, 2.83, 19.362], [6.937, 5.695, 22.75], [3.548, 9.285, 18.804], [6.94, 8.223, 22.939], [1.754, 4.3, 20.79], [10.442, 5.694, 22.745], [8.691, 7.107, 23.229], [6.941, 4.44, 24.333], [1.593, 8.052, 19.353], [3.456, 1.594, 19.111], [8.673, 8.157, 19.428], [8.722, 6.837, 21.082], [5.235, 8.091, 19.533], [1.695, 3.293, 24.755], [3.444, 5.695, 22.748], [5.196, 0.485, 24.708], [5.451, 7.988, 17.378], [8.694, 5.733, 24.699], [5.198, 2.854, 19.27], [6.971, 5.382, 20.632], [10.444, 2.97, 22.94], [5.192, 7.104, 23.23], [1.694, 1.856, 23.228], [10.444, 4.441, 24.328], [3.348, 6.742, 19.003], [6.924, 0.195, 20.675], [0.38, 0.338, 16.522], [5.192, 1.854, 23.232], [6.941, 0.446, 22.748], [6.931, 1.405, 18.993], [6.917, 6.838, 19.281], [5.08, 5.209, 15.87], [3.665, 7.435, 15.287], [1.735, 1.58, 21.081], [8.838, 2.43, 17.275], [7.55, 6.185, 16.883], [2.884, 5.373, 16.84], [3.536, 1.74, 11.706], [10.544, 2.292, 16.125], [7.281, 4.386, 16.052], [1.799, 7.219, 13.2], [5.648, 2.589, 17.102], [3.758, 9.121, 16.566], [5.203, 0.039, 16.096], [10.166, 7.007, 14.623], [0.129, 8.792, 16.028], [1.538, 3.032, 17.2], [5.08, 9.574, 20.936], [5.488, 6.521, 14.344], [1.461, 5.201, 14.956], [10.512, 1.562, 19.198], [6.871, 1.044, 16.78]]}, "run_times": ["melt and quench of 2 cells with the learned potential PET-MAD, 64 runs (167 atoms): 2,121 to 5,614 s each on 4 vCPUs (AMD EPYC, Intel Xeon).", "r²SCAN relaxation, 128 runs (167 atoms): 525 to 2,650 s each on 16 vCPUs (AMD EPYC, Intel Xeon).", "HSE06 single point, 4 runs (167 atoms): 605 to 1,013 s each on 16 vCPUs (AMD EPYC)."]}